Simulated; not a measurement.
{"formula": "SiP2O7", "space_group": "P2_1/c", "property": "lattice thermal conductivity", "of": {"temperature_K": 300}, "method": {"name": "the phonons' Boltzmann equation with three-phonon, four-phonon and isotope scattering, and wave-like tunnelling between branches, on forces from r²SCAN", "program": "The DFT code, phono3py 4.13 and FourPhonon 1.3, with our own scripts for the force constants", "known_error": "In our test of r²SCAN near 300 K on 44 crystals that are bonded in three dimensions, it lay typically 13% above single crystals' measured values and 50% above polycrystals', and one in ten was off by a factor of 2."}, "notes": ["The conductivity is a mean over directions, for the perfect lattice as it is at 0 K, whether or not that survives to this temperature.", "The force constants were fitted to the forces in 70 randomly displaced supercells, with Born charges found by perturbation theory with r²SCAN.", "The strongest bonds set the cubic forces' share, which says little of a loosely held atom.", "The carriers' medians are weighted by the heat that each mode carries, and that of the free path needn't be the product of the other two. These medians follow whichever modes still carry the heat, so more scattering can raise them.", "Branches are counted from the lowest at each wavevector.", "The phonons' mesh has 105 wavevectors, and a listed mode's share of the heat is that of all its equivalent wavevectors together. The modes nearest Γ also stand for the longer waves that the mesh misses, so their shares, and those of the lowest frequencies, depend on the mesh.", "Tunnelling between branches is in the conductivity, and is left out of the shares of the heat and of the medians.", "An element's sites are numbered in the order in which the structure lists them.", "Wavevectors q are in the reciprocal axes of the conventional cell.", "The remaining notes are on the crystal's structure and ground state.", "The gap in r²SCAN is typically 20 to 30% too narrow, by our tests."], "structure": {"cell": {"a": 4.743, "b": 6.336, "c": 14.761, "beta": 90.08}, "sites": [["Si", "4e", 0.2501, 0.0827, 0.1352], ["P", "4e", 0.2544, 0.1912, 0.9274], ["P", "4e", 0.2616, 0.6057, 0.8316], ["O", "4e", 0.048, 0.7415, 0.3685], ["O", "4e", 0.0506, 0.634, 0.5913], ["O", "4e", 0.1631, 0.0071, 0.2472], ["O", "4e", 0.2879, 0.0634, 0.4107], ["O", "4e", 0.339, 0.1678, 0.0253], ["O", "4e", 0.4509, 0.2049, 0.6796], ["O", "4e", 0.4552, 0.0821, 0.863]], "relaxed_in": "r²SCAN", "starting_structure": "a measured one from the Crystallography Open Database"}, "values": {"conductivity_W_per_m_K": 7.6, "conductivity_by_axis_W_per_m_K": {"a": 9.3, "b": 5.5, "c": 8.0}, "isotopically_pure_conductivity_W_per_m_K": 7.6, "conductivity_in_100_nm_grains_W_per_m_K": 5.6, "conductivity_by_axis_within_one_100_nm_grain_W_per_m_K": {"a": 7.2, "b": 4.7, "c": 5.1}, "frequency_below_which_heat_is_carried_in_100_nm_grains_cm-1": {"50%": 138, "90%": 420}, "percent_of_heat_by_the_lowest_three_branches_in_100_nm_grains": 31, "lattice_thermal_diffusivity_mm2_per_s": 3.5, "isochoric_heat_capacity_MJ_per_m3_K": 2.15, "heat_carriers": {"median_free_path_nm": 18, "median_speed_km_per_s": 3.6, "median_lifetime_ps": 5.2, "percent_of_heat_capacity_that_carries_half_the_heat": 1.4}, "frequency_below_which_heat_is_carried_cm-1": {"50%": 101, "90%": 356}, "percent_of_heat_by_frequency_cm-1": {"0 to 50": 18, "50 to 100": 29, "100 to 150": 18, "150 to 200": 10, "200 to 250": 6, "250 to 300": 5, "300 to 350": 3, "350 to 400": 2, "400 to 450": 2, "450 to 500": 1, "over 500": 5}, "percent_of_heat_by_branch": {"1": 14, "2": 20, "3": 11, "4": 9, "5": 5, "6": 2, "7 to 120": 38}, "modes_that_carry_the_most_heat": [{"branch": 1, "at": "q = (0, 0, 1/3)", "equivalent_wavevectors": 2, "frequency_cm-1": 38, "speed_km_per_s": 4.9, "lifetime_ps": 62, "percent_of_heat": 5.8}, {"branch": 2, "at": "q = (1/7, 0, 0)", "equivalent_wavevectors": 2, "frequency_cm-1": 49, "speed_km_per_s": 4.9, "lifetime_ps": 41, "percent_of_heat": 5.4}, {"branch": 3, "at": "q = (0, 0, 1/3)", "equivalent_wavevectors": 2, "frequency_cm-1": 58, "speed_km_per_s": 6.7, "lifetime_ps": 26, "percent_of_heat": 4.4}, {"branch": 2, "at": "q = (0, 0, 1/3)", "equivalent_wavevectors": 2, "frequency_cm-1": 40, "speed_km_per_s": 5.2, "lifetime_ps": 42, "percent_of_heat": 4.4}, {"branch": 2, "at": "q = (0, 1/5, 0)", "equivalent_wavevectors": 2, "frequency_cm-1": 57, "speed_km_per_s": 4.6, "lifetime_ps": 19, "percent_of_heat": 2.3}, {"branch": 4, "at": "q = (1/7, 0, 1/3)", "equivalent_wavevectors": 2, "frequency_cm-1": 90, "speed_km_per_s": 6.4, "lifetime_ps": 13, "percent_of_heat": 2.2}, {"branch": 1, "at": "q = (1/7, 0, 0)", "equivalent_wavevectors": 2, "frequency_cm-1": 46, "speed_km_per_s": 4.9, "lifetime_ps": 16, "percent_of_heat": 2.0}, {"branch": 2, "at": "q = (1/7, 0, −1/3)", "equivalent_wavevectors": 2, "frequency_cm-1": 67, "speed_km_per_s": 5.1, "lifetime_ps": 15, "percent_of_heat": 1.7}], "heat_capacity_weighted_anharmonic_linewidth_percent_of_frequency": 1.2, "cubic_forces_at_classical_thermal_displacements_percent_of_harmonic": 11, "four_phonon_percent_of_heat_carrying_phonons_scattering": 9, "tunnelling_percent_of_conductivity": 12}, "ground_state": {"method": "r²SCAN", "program": "dft", "energy_above_hull_meV_per_atom": 0, "magnetic_order": "none"}, "notes_on_the_results": {"notes": ["The conductivity would be 12% higher without four-phonon scattering, and 1% lower in the relaxation-time approximation.", "Our own correction for the longest sound waves, which phono3py's mesh samples poorly, gives 13% of the conductivity.", "The grains' walls are taken to scatter every phonon. The conductivity in grains includes 0.89 W/(m K) of tunnelling, which was calculated again with the walls' scattering added to the modes' widths. The values by axis within one grain include tunnelling.", "Tunnelling isn't calculated again for the mean values without four-phonon scattering and with one isotope of each element, but is held at 0.88 W/(m K).", "By the fitted force constants, the lowest optical mode at Γ is 101 cm⁻¹, moving the atoms mostly along a, with 57% of its kinetic energy on O (12% on O1), 29% on P (17% on P1 and 12% on P2) and 14% on Si; and the lowest mode of the waves that double the cell, at q = (0, 0, 1/2), is 56 cm⁻¹, moving the atoms mostly along a, with 56% of its kinetic energy on O, 30% on P (16% on P2 and 14% on P1) and 14% on Si. A mode can be low because its atoms are heavy, so these shares needn't show which atom is held most loosely.", "A separate calculation of its harmonic spectrum, by frozen waves, found no imaginary mode at its own wavevectors."]}, "run_times": {"this_property": ["Drawing of randomly displaced supercells: 5 s on 4 vCPUs (AMD EPYC).", "r²SCAN single point, 74 runs: from 8 s (120 atoms, 3 k-points) to 38 s (200 atoms, 6 k-points) on 16 vCPUs, summing to 19 min.", "r²SCAN DFPT permittivity and Born charges with their ground state (40 atoms, 24 k-points, further k-points of its own for the field's response): 24 s on 16 vCPUs (AMD EPYC).", "phono3py and FourPhonon, phonon Boltzmann transport with three-phonon scattering and randomly sampled four-phonon processes, after a fit of force constants to given forces (40 atoms, 105 three-phonon q-points): 17 min on 16 vCPUs (AMD EPYC).", "Together these used 9.6 vCPU-hours."]}}